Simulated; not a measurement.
{"formula": "NiPt4", "space_group": "I4/m", "property": "magnetic moments under pressure", "method": {"name": "r²SCAN, from cells of slightly less and more volume with the shape and atoms relaxed, at 0 K", "program": "dft", "known_error": "In our tests of r²SCAN on three strongly magnetic metals, the net moment's fall with pressure was within 12% of the measured one in two of them, but three times too small in YFe₂, and in 29 crystals whose d ln m/d ln V was 1 or more, another meta-GGA found no magnetic order in half, and typically differed by a factor of two in the rest."}, "notes": ["The values leave out spin–orbit coupling.", "The remaining notes are on the crystal's structure and ground state.", "r²SCAN can give a metal moments that are too large, or that the real one lacks, and can choose the wrong order."], "caution": "Some of these results are doubtful; see the notes after them.", "structure": {"cell": {"a": 6.119, "c": 3.883}, "sites": [["Ni", "2a", 0, 0, 0], ["Pt", "8h", 0.2023, 0.3963, 0]], "relaxed_in": "r²SCAN", "starting_structure": "a calculated one from the Alexandria database"}, "values": {"log_moment_slope_with_log_volume": 1.75, "hydrostatic_bulk_modulus_GPa": 250}, "ground_state": {"method": "r²SCAN", "program": "dft", "energy_above_hull_meV_per_atom": 33, "magnetic_order": "ferromagnetic"}, "notes_on_the_results": {"notes": ["With 2% less and more volume (steps of 0.02 in ln V), and the shape and atoms relaxed, in the same magnetic order, the pressure changes by +5.26 and −4.76 GPa, which is a bulk modulus of 250 GPa. Each 1% of volume changes a by 0.33% and c by 0.35%.", "The integral of the spin density's size, which is 0.57 μB per atom, changes by −4.06% when squeezed and by +2.96% when stretched, so d ln m/d ln V is 1.75. The net moment changes by −0.100 and +0.071 μB per formula unit.", "Its elastic constants didn't settle whether the structure is mechanically stable, and these results are for it with its symmetry kept."]}, "run_times": {"this_property": ["r²SCAN relaxation in a fixed cell, 7 runs (5 atoms, 1,215 k-points, spin-polarised): from 13 s (1 step) to 26 s (3 steps) on 16 vCPUs (AMD EPYC), summing to 2.1 min."]}}